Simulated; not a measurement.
{"formula": "Ba2CrHfO6", "space_group": "I4/mmm", "property": "Bader charges", "method": {"name": "r²SCAN+U (U = 1 eV on Cr), with Bader's analysis of the density", "program": "our DFT code", "known_error": "In our tests on over 100 crystals, our DFT code's and VASP's mean charges of an element differed by 0.01 e in the median, and by about 0.3 e at most, in perchlorates, where our DFT code's match a calculation with all the electrons."}, "notes": ["A Bader charge is not an oxidation state: in a salt it's usually smaller, and in an alloy it also counts how the atoms share the space.", "Our own script averages the atoms' charges, and gives any maximum of the density on a bond between two like atoms of a non-metal or metalloid to those atoms.", "The values leave out spin–orbit coupling.", "The remaining notes are on the crystal's structure and ground state.", "r²SCAN+U can choose the wrong magnetic order, or give one to a crystal that really has none.", "With a U, an order of the d orbitals can distort a crystal far more than it really does."], "caution": "The crystal's structure or ground state is in some doubt; see the notes after the results.", "structure": {"cell": {"a": 5.681, "c": 8.184}, "sites": [["Ba", "4d", 0, 0.5, 0.25], ["Cr", "2a", 0, 0, 0], ["Hf", "2b", 0, 0, 0.5], ["O", "4e", 0, 0, 0.2463], ["O", "8h", 0.239, 0.239, 0]], "relaxed_in": "r²SCAN+U (U = 1 eV on Cr)", "starting_structure": "a calculated one from the Alexandria database"}, "values": {"mean_charges_e": {"Ba": 1.57, "Cr": 2.1, "Hf": 2.64, "O": -1.31}, "mean_basin_volumes_Å3": {"Ba": 20.7, "Cr": 6.9, "Hf": 9.8, "O": 12.3}}, "ground_state": {"method": "r²SCAN+U", "program": "our DFT code", "energy_above_hull_meV_per_atom": 56, "magnetic_order": "antiferromagnetic"}, "notes_on_the_results": {"notes": ["The remaining notes are on the crystal's structure and ground state.", "The crystal's relaxation began in space group Fm-3m with 10 atoms in the primitive cell, and didn't keep that symmetry.", "Against the structure on which the magnetic orders were first compared, the lowest one's relaxation strains the crystal by up to 1.3%.", "In our tests on oxides of tetravalent or pentavalent Cr, so narrow a gap in r²SCAN with a U was typically a quarter of HSE06's. So it may be several times too narrow, though the only one that we could set against measurement was too wide."]}, "run_times": {"this_property": ["Our DFT code, r²SCAN+U single point with Bader charges (20 atoms, 200 k-points, spin-polarised): 46 s on 16 vCPUs (AMD EPYC)."]}}